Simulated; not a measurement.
{"formula": "ZnO", "space_group": "Fm-3m", "property": "band gap's change with temperature", "method": {"name": "the non-adiabatic theory of Allen, Heine and Cardona, with r²SCAN's electrons and harmonic phonons from displaced atoms in a supercell, and a learned potential's thermal expansion", "program": "VASP 6.6.1, with our DFT code for the Born charges, the electronic permittivity and the expansion's effect on the gap; UPET 0.3.1 for the learned potentials; phonopy 4.13.0 to test the phonons; and our own scripts for the force constants, the longest polar waves, Fröhlich's estimate and the expansion", "known_error": "In our tests on tetrahedral group IV, III–V and II–VI semiconductors, 12 slopes near 300 K were typically 12% off measurement, mostly too gentle, and 15 zero-point shifts 40% off (most against the values in Miglio et al., arXiv:2011.12765), mostly too large in size, but other crystals may err far more: in LiH the method missed nearly all of the gap's measured fall from 0 to 300 K."}, "notes": ["Each shift, and each change of the cell, is from the static crystal, whose atoms are at rest. A band edge's shift is positive upward in energy. The edges' wave vectors are the ground state's, and a real or warm crystal may order its valleys otherwise. Excitons, spin–orbit coupling and the phonons' anharmonicity are left out.", "The thermal expansion is by the quasi-harmonic approximation to first order, in the learned potential PET-OMAD, on a structure that the potential relaxed and DFT didn't. Its strains are put on the cell that is given, and DFT gives their effect on the gap.", "Such potentials' expansions are typically 10 to 20% off measurement, and sometimes far more.", "The phonons were calculated in one supercell, of 128 atoms and with one wave vector for its electrons, and interpolated to a mesh of 40×40×40, with a correction for longer polar waves.", "A broadening of the levels by 20 meV leaves the polar phonons' part of the slope unsure by about 20%, and usually too steep.", "Fröhlich's binding, αħω, is what the field of the polar phonons alone would give a carrier at its band edge, and is only for comparison. Its mass is the square of the mean of √m over directions and over the edge's bands, a polar phonon's energy from the edge.", "The gap at 300 K is the ground state's gap plus the shift, so it has that gap's error.", "The remaining notes are on the crystal's structure and ground state.", "A real form can lie above another if it is made at high pressure or temperature. DFT can also misrank two forms, as r²SCAN puts rutile above anatase, and hcp Co above bcc.", "The gap of an oxide of Zn, Cd, In or tetravalent Sn in r²SCAN is often half the real one."], "caution": "The crystal's structure or ground state is in some doubt; see the notes after the results.", "values": {"slope_at_300_K_meV_per_K": -0.63, "zero_point_shift_meV": -339, "shift_at_300_K_meV": -436, "change_from_0_to_300_K_meV": -97, "band_gap_at_300_K_in_r²SCAN_eV": 1.13, "by_vibrations_at_a_fixed_lattice": {"slope_at_300_K_meV_per_K": -0.39, "zero_point_shift_meV": -292, "shift_at_300_K_meV": -343}, "by_thermal_expansion": {"slope_at_300_K_meV_per_K": -0.24, "zero_point_shift_meV": -47, "shift_at_300_K_meV": -93}, "valence_edge_at_a_fixed_lattice": {"at": "L", "slope_at_300_K_meV_per_K": 0.16, "zero_point_shift_meV": 178, "shift_at_300_K_meV": 196}, "conduction_edge_at_a_fixed_lattice": {"at": "Γ", "slope_at_300_K_meV_per_K": -0.23, "zero_point_shift_meV": -114, "shift_at_300_K_meV": -147}, "frohlich_coupling": {"hole": 2.5, "electron": 1.1}, "frohlich_binding_meV": {"hole": 174, "electron": 73}, "frohlich_mass_m_e": {"hole": 1.2, "electron": 0.22}, "mean_electronic_permittivity": 4.8, "mean_static_permittivity": 21.0, "mean_polar_phonon_meV": 69, "mean_phonon_meV": 34, "rms_displacement_along_one_axis_pm": {"O": {"0 K": 5.6, "300 K": 7.7}, "Zn": {"0 K": 4.0, "300 K": 7.2}}, "volume_change_in_a_learned_potential_percent": {"0 K": 0.96, "300 K": 1.94}}, "measured": ["Measured on ZnO (P63mc): band gap 3.4 eV.", "Measured on ZnO (hexagonal, P63mc): band gap 3.3 eV.", "Measured on ZnO (P63mc): band gap 3.35 eV (300 K).", "Measured on ZnO (wurtzite, P63mc): electronic permittivity 3.75.", "Measured on ZnO (P63mc): electronic permittivity 3.7 (optical frequencies).", "Measured on ZnO (2H, P63mc): electronic permittivity 3.72.", "Measured on ZnO (P63mc): static permittivity 8.5 (300 K).", "Measured on ZnO (P63mc): static permittivity 9 (300 K, bulk).", "Measured on ZnO (wurtzite, P63mc): static permittivity 8.5 (298 K)."], "structure": {"cell": {"a": 4.267}, "sites": [["Zn", "4a", 0, 0, 0], ["O", "4b", 0.5, 0.5, 0.5]], "relaxed_in": "r²SCAN", "starting_structure": "a calculated one from the Materials Project"}, "ground_state": {"method": "r²SCAN", "program": "our DFT code", "energy_above_hull_meV_per_atom": 103, "band_gap_eV": 1.57, "magnetic_order": "none"}, "notes_on_the_results": {"notes": ["A second learned potential, PET-MAD, gives its own expansion, likewise of a structure that it relaxed, which moves the gap by −47 meV at 0 K and −88 meV at 300 K, with a slope of −0.218 meV/K.", "Halving that mesh moves the shifts at 0 and 300 K by 12 and 11 meV, and the slope by 0.01 meV/K.", "In VASP's runs for the vibrations, the gap between the wave vectors of the ground state's edges is 1.55 eV before any shift.", "The remaining notes are on the crystal's structure and ground state.", "The crystal lies 103 meV per atom above another structure of this formula, a measured one (COD 2300450) in space group P6_3mc."]}, "run_times": {"this_property": ["Our DFT code, r²SCAN single point, 8 runs (2 atoms): from 5 s (432 k-points) to 5 s (12×12×12 k-mesh) on 4 vCPUs (AMD EPYC), summing to 40 s.", "Our DFT code, r²SCAN DFPT permittivity and Born charges with their ground state (2 atoms, 432 k-points, further k-points of its own for the field's response): 5 s on 4 vCPUs (AMD EPYC).", "The learned potential PET-OMAD, relaxation, and quasi-harmonic phonons in supercells (2-atom unit cell): 26 s on 4 vCPUs (Intel Xeon).", "Our DFT code, r²SCAN single point with band energies, 7 runs (2 atoms, 432 k-points, bands at 51 k-points): 4 to 5 s each on 4 vCPUs (AMD EPYC), summing to 33 s.", "The learned potential PET-MAD, relaxation, and quasi-harmonic phonons in supercells (2-atom unit cell): 31 s on 4 vCPUs (Intel Xeon)."]}}